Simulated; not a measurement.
{"formula": "MgBe2Te3", "space_group": "Cc", "property": "band gap", "method": {"name": "HSE06, without phonons or spin–orbit coupling, but for the values that name the coupling", "program": "dft", "known_error": "In our tests on 150 semiconductors to which it gave 1 to 4 eV, HSE06 missed the measured gap by 0.3 eV on average, and was up to about 1 eV too narrow in ionic ones."}, "notes": ["The change that spin–orbit coupling makes to the gap is from HSE06 made self-consistent with it.", "In our tests on 16 gaps under 4 eV, HSE06 with the coupling was 0.2 eV narrower than measured on average, and it can be 1 eV narrower in an ionic crystal.", "Coordinates of k are in the reciprocal axes of the conventional cell."], "structure": {"cell": {"a": 7.219, "b": 12.614, "c": 7.152, "beta": 108.58}, "sites": [["Mg", "4a", 0, 0.0862, 0], ["Be", "4a", 0.0011, 0.4165, 0.9937], ["Be", "4a", 0.497, 0.2427, 0.9929], ["Te", "4a", 0.3554, 0.3986, 0.0976], ["Te", "4a", 0.3602, 0.233, 0.6262], ["Te", "4a", 0.4034, 0.08, 0.1295]], "relaxed_in": "r²SCAN+rVV10", "starting_structure": "a calculated one from the Alexandria database"}, "values": {"band_gap_eV": 2.76, "gap_type": "indirect", "valence_top_at": "Γ", "conduction_bottom_at": "zone-boundary point k = (0, 1, 0)", "least_direct_gap_eV": 3.1, "least_direct_gap_at": "zone-boundary point k = (0, 1, 0)", "band_gap_with_spin_orbit_eV": 2.47, "least_direct_gap_with_spin_orbit_eV": 3.05}, "ground_state": {"method": "r²SCAN+rVV10", "program": "dft", "energy_above_hull_meV_per_atom": 45, "band_gap_eV": 2.38, "band_gap_with_spin_orbit_eV": 2.12, "magnetic_order": "none"}, "run_times": {"this_property": ["HSE06 single point with band energies, 2 runs (12 atoms, bands at 1 k-point): 14 s (18 k-points) and 27 s (36 k-points) on 16 vCPUs (AMD EPYC).", "HSE06+SOC single point with band energies (12 atoms, 18 k-points, bands at 1 k-point): 2.5 min on 16 vCPUs (AMD EPYC).", "Together these used 51 vCPU-minutes."]}}